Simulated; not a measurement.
{"series": "on several surfaces: InMe₃ dissociates at its bond to Me", "what_changes": "the surface", "about": "These values are gathered from the members' own records, and the series may have further members that aren't given here. A pair of members is compared in the methods that have both. The methods disagree on it if two put it in opposite orders, each by more than any stated margin, and it's otherwise too close to tell if one is within that margin. Signs are counted likewise. A percentage is null where the mean size is within the margin. Agreement between methods doesn't show that they're right.", "quantities": [{"quantity": "the barrier from the lowest earlier minimum on the surface to the saddle, in eV", "methods_and_checks": ["Plane-wave PAW DFT on slabs in VASP 6.6.1, with no zero-point terms. A learned potential proposed the structures, r²SCAN+rVV10 converged them, and any other method is a single point on those. This sort of step missed our check against measurements. Against 2 measured activation energies of water's and methanol's sticking on Si(001), with zero-point terms added, r²SCAN+rVV10 was off by 0.45 eV on average (123% of their mean size), and too low in each. On the same structures the error was 0.27 eV (74%) in HSE06-D3(BJ), 0.33 eV (92%) in rev-vdW-DF2, 0.15 eV (40%) in RPBE. An apparent activation energy of sticking is only a rough measure of the saddle's energy from the gas. No precursor was checked. These checks, and any counts of repeated searches, are from calculations in our DFT code, another code. On our DFT code's structures for 81 cases, VASP's barriers and energies differed from that code's by a mean 0.016 eV in r²SCAN+rVV10 (1.4% of their mean size), by 0.009 eV or less in HSE06-D3(BJ) and RPBE (under 1%), and by 0.031 eV in rev-vdW-DF2 (3%). In the 38 quickest of 64 cases that were repeated whole, r²SCAN+rVV10's values differed by a median 0.013 eV (1%). But three of those searches ended with another path or site, and had values up to fourfold, or 1.5 eV, apart. RPBE has no dispersion term, so can put a state that dispersion binds, as it does a large adsorbed molecule, far too high. The methods' agreement is therefore also counted without it."], "members": [{"member": "bare Cu₂O(111)", "note": "Its value was withheld."}, {"member": "bare GaN(10-10)", "note": "A path with no barrier was found."}, {"member": "bare Si(100), with buckled dimers (p(2×2))", "note": "A path with no barrier was found."}, {"member": "bare anatase TiO₂(101)", "note": "No path was found."}, {"member": "bare monoclinic HfO₂(-111)", "note": "Its own record lists a doubt. Its saddle is very loose, or another motion's.", "r²SCAN+rVV10": 0.29, "HSE06-D3(BJ)": 0.23, "rev-vdW-DF2": 0.2, "RPBE": 0.09}, {"member": "bare monoclinic ZrO₂(-111)", "note": "Its own record lists a doubt. Its saddle is very loose, or another motion's.", "r²SCAN+rVV10": 0.36, "HSE06-D3(BJ)": 0.31, "rev-vdW-DF2": 0.29, "RPBE": 0.2}, {"member": "bare α-Al₂O₃(0001)", "note": "A path with no barrier was found."}, {"member": "bare α-quartz SiO₂(0001), closed by siloxane bridges", "note": "No path was found."}, {"member": "bare β-Si₃N₄(0001)", "note": "A path with no barrier was found."}], "agreement": {"margin": 0.03, "all methods but RPBE": {"on_each_member's_sign": {"agree": 2, "disagree": 0}, "on_each_pair's_order": {"agree": 1, "disagree": 0}}, "all methods": {"on_each_member's_sign": {"agree": 2, "disagree": 0}, "on_each_pair's_order": {"agree": 1, "disagree": 0}}, "HSE06-D3(BJ) against r²SCAN+rVV10": {"on_each_member's_sign": {"agree": 2, "disagree": 0}, "on_each_pair's_order": {"agree": 1, "disagree": 0}, "mean_difference": -0.055, "mean_absolute_difference_as_percent_of_the_mean_size": 16.9, "mean_absolute_difference_in_changes_between_members_as_percent_of_their_mean_size": 14.3}, "rev-vdW-DF2 against r²SCAN+rVV10": {"on_each_member's_sign": {"agree": 2, "disagree": 0}, "on_each_pair's_order": {"agree": 1, "disagree": 0}, "mean_difference": -0.08, "mean_absolute_difference_as_percent_of_the_mean_size": 24.6, "mean_absolute_difference_in_changes_between_members_as_percent_of_their_mean_size": 28.6}, "RPBE against r²SCAN+rVV10": {"on_each_member's_sign": {"agree": 2, "disagree": 0}, "on_each_pair's_order": {"agree": 1, "disagree": 0}, "mean_difference": -0.18, "mean_absolute_difference_as_percent_of_the_mean_size": 55.4, "mean_absolute_difference_in_changes_between_members_as_percent_of_their_mean_size": 57.1}}}, {"quantity": "the largest rise on the whole way from the reactants to the products, any desorption included, in eV", "methods_and_checks": ["Plane-wave PAW DFT on slabs in VASP 6.6.1, with no zero-point terms. A learned potential proposed the structures, r²SCAN+rVV10 converged them, and any other method is a single point on those. This sort of step missed our check against measurements. Against 2 measured activation energies of water's and methanol's sticking on Si(001), with zero-point terms added, r²SCAN+rVV10 was off by 0.45 eV on average (123% of their mean size), and too low in each. On the same structures the error was 0.27 eV (74%) in HSE06-D3(BJ), 0.33 eV (92%) in rev-vdW-DF2, 0.15 eV (40%) in RPBE. An apparent activation energy of sticking is only a rough measure of the saddle's energy from the gas. No precursor was checked. These checks, and any counts of repeated searches, are from calculations in our DFT code, another code. On our DFT code's structures for 81 cases, VASP's barriers and energies differed from that code's by a mean 0.016 eV in r²SCAN+rVV10 (1.4% of their mean size), by 0.009 eV or less in HSE06-D3(BJ) and RPBE (under 1%), and by 0.031 eV in rev-vdW-DF2 (3%). In the 38 quickest of 64 cases that were repeated whole, r²SCAN+rVV10's values differed by a median 0.013 eV (1%). But three of those searches ended with another path or site, and had values up to fourfold, or 1.5 eV, apart. RPBE has no dispersion term, so can put a state that dispersion binds, as it does a large adsorbed molecule, far too high. The methods' agreement is therefore also counted without it."], "members": [{"member": "bare Cu₂O(111)", "note": "Its value was withheld."}, {"member": "bare GaN(10-10)", "note": "A path with no barrier was found. The rise from the adsorbed complex is unknown."}, {"member": "bare Si(100), with buckled dimers (p(2×2))", "note": "No saddle was found.", "r²SCAN+rVV10": 0.0}, {"member": "bare anatase TiO₂(101)", "note": "No path was found."}, {"member": "bare monoclinic HfO₂(-111)", "note": "Its own record lists a doubt. Its saddle is very loose, or another motion's.", "r²SCAN+rVV10": 0.29, "HSE06-D3(BJ)": 0.23, "rev-vdW-DF2": 0.2, "RPBE": 0.09}, {"member": "bare monoclinic ZrO₂(-111)", "note": "Its own record lists a doubt. Its saddle is very loose, or another motion's.", "r²SCAN+rVV10": 0.36, "HSE06-D3(BJ)": 0.31, "rev-vdW-DF2": 0.29, "RPBE": 0.2}, {"member": "bare α-Al₂O₃(0001)", "note": "No saddle was found. Its own record lists a doubt.", "r²SCAN+rVV10": 0.0}, {"member": "bare α-quartz SiO₂(0001), closed by siloxane bridges", "note": "No path was found."}, {"member": "bare β-Si₃N₄(0001)", "note": "No saddle was found. Its own record lists a doubt.", "r²SCAN+rVV10": 0.0}], "agreement": {"margin": 0.03, "all methods but RPBE": {"on_each_member's_sign": {"agree": 2, "disagree": 0}, "on_each_pair's_order": {"agree": 1, "disagree": 0}}, "all methods": {"on_each_member's_sign": {"agree": 2, "disagree": 0}, "on_each_pair's_order": {"agree": 1, "disagree": 0}}, "HSE06-D3(BJ) against r²SCAN+rVV10": {"on_each_member's_sign": {"agree": 2, "disagree": 0}, "on_each_pair's_order": {"agree": 1, "disagree": 0}, "mean_difference": -0.055, "mean_absolute_difference_as_percent_of_the_mean_size": 16.9, "mean_absolute_difference_in_changes_between_members_as_percent_of_their_mean_size": 14.3}, "rev-vdW-DF2 against r²SCAN+rVV10": {"on_each_member's_sign": {"agree": 2, "disagree": 0}, "on_each_pair's_order": {"agree": 1, "disagree": 0}, "mean_difference": -0.08, "mean_absolute_difference_as_percent_of_the_mean_size": 24.6, "mean_absolute_difference_in_changes_between_members_as_percent_of_their_mean_size": 28.6}, "RPBE against r²SCAN+rVV10": {"on_each_member's_sign": {"agree": 2, "disagree": 0}, "on_each_pair's_order": {"agree": 1, "disagree": 0}, "mean_difference": -0.18, "mean_absolute_difference_as_percent_of_the_mean_size": 55.4, "mean_absolute_difference_in_changes_between_members_as_percent_of_their_mean_size": 57.1}}}, {"quantity": "the saddle's energy from the gas, in eV", "methods_and_checks": ["Plane-wave PAW DFT on slabs in VASP 6.6.1, with no zero-point terms. A learned potential proposed the structures, r²SCAN+rVV10 converged them, and any other method is a single point on those. This sort of step missed our check against measurements. Against 2 measured activation energies of water's and methanol's sticking on Si(001), with zero-point terms added, r²SCAN+rVV10 was off by 0.45 eV on average (123% of their mean size), and too low in each. On the same structures the error was 0.27 eV (74%) in HSE06-D3(BJ), 0.33 eV (92%) in rev-vdW-DF2, 0.15 eV (40%) in RPBE. An apparent activation energy of sticking is only a rough measure of the saddle's energy from the gas. No precursor was checked. These checks, and any counts of repeated searches, are from calculations in our DFT code, another code. On our DFT code's structures for 81 cases, VASP's barriers and energies differed from that code's by a mean 0.016 eV in r²SCAN+rVV10 (1.4% of their mean size), by 0.009 eV or less in HSE06-D3(BJ) and RPBE (under 1%), and by 0.031 eV in rev-vdW-DF2 (3%). In the 38 quickest of 64 cases that were repeated whole, r²SCAN+rVV10's values differed by a median 0.013 eV (1%). But three of those searches ended with another path or site, and had values up to fourfold, or 1.5 eV, apart. RPBE has no dispersion term, so can put a state that dispersion binds, as it does a large adsorbed molecule, far too high. The methods' agreement is therefore also counted without it."], "members": [{"member": "bare Cu₂O(111)", "note": "Its value was withheld."}, {"member": "bare GaN(10-10)", "note": "A path with no barrier was found."}, {"member": "bare Si(100), with buckled dimers (p(2×2))", "note": "A path with no barrier was found."}, {"member": "bare anatase TiO₂(101)", "note": "No path was found."}, {"member": "bare monoclinic HfO₂(-111)", "note": "Its own record lists a doubt. Its saddle is very loose, or another motion's.", "r²SCAN+rVV10": -1.3, "HSE06-D3(BJ)": -1.42, "rev-vdW-DF2": -1.03, "RPBE": 0.09}, {"member": "bare monoclinic ZrO₂(-111)", "note": "Its own record lists a doubt. Its saddle is very loose, or another motion's.", "r²SCAN+rVV10": -1.13, "HSE06-D3(BJ)": -1.31, "rev-vdW-DF2": -0.89, "RPBE": 0.2}, {"member": "bare α-Al₂O₃(0001)", "note": "A path with no barrier was found."}, {"member": "bare α-quartz SiO₂(0001), closed by siloxane bridges", "note": "No path was found."}, {"member": "bare β-Si₃N₄(0001)", "note": "A path with no barrier was found."}], "agreement": {"margin": 0.03, "all methods but RPBE": {"on_each_member's_sign": {"agree": 2, "disagree": 0}, "on_each_pair's_order": {"agree": 1, "disagree": 0}}, "all methods": {"on_each_member's_sign": {"agree": 0, "disagree": 2}, "on_each_pair's_order": {"agree": 1, "disagree": 0}}, "HSE06-D3(BJ) against r²SCAN+rVV10": {"on_each_member's_sign": {"agree": 2, "disagree": 0}, "on_each_pair's_order": {"agree": 1, "disagree": 0}, "mean_difference": -0.15, "mean_absolute_difference_as_percent_of_the_mean_size": 12.3, "mean_absolute_difference_in_changes_between_members_as_percent_of_their_mean_size": 35.3}, "rev-vdW-DF2 against r²SCAN+rVV10": {"on_each_member's_sign": {"agree": 2, "disagree": 0}, "on_each_pair's_order": {"agree": 1, "disagree": 0}, "mean_difference": 0.255, "mean_absolute_difference_as_percent_of_the_mean_size": 21.0, "mean_absolute_difference_in_changes_between_members_as_percent_of_their_mean_size": 17.6}, "RPBE against r²SCAN+rVV10": {"on_each_member's_sign": {"agree": 0, "disagree": 2}, "on_each_pair's_order": {"agree": 1, "disagree": 0}, "mean_difference": 1.36, "mean_absolute_difference_as_percent_of_the_mean_size": 111.9, "mean_absolute_difference_in_changes_between_members_as_percent_of_their_mean_size": 35.3}}}, {"quantity": "the adsorption energy, in eV", "methods_and_checks": ["Plane-wave PAW DFT on slabs in VASP 6.6.1, with no zero-point terms. A learned potential proposed the structures, r²SCAN+rVV10 converged them, and any other method is a single point on those. This sort of step missed our check against measurements. Against 2 measured activation energies of water's and methanol's sticking on Si(001), with zero-point terms added, r²SCAN+rVV10 was off by 0.45 eV on average (123% of their mean size), and too low in each. On the same structures the error was 0.27 eV (74%) in HSE06-D3(BJ), 0.33 eV (92%) in rev-vdW-DF2, 0.15 eV (40%) in RPBE. An apparent activation energy of sticking is only a rough measure of the saddle's energy from the gas. No precursor was checked. These checks, and any counts of repeated searches, are from calculations in our DFT code, another code. On our DFT code's structures for 81 cases, VASP's barriers and energies differed from that code's by a mean 0.016 eV in r²SCAN+rVV10 (1.4% of their mean size), by 0.009 eV or less in HSE06-D3(BJ) and RPBE (under 1%), and by 0.031 eV in rev-vdW-DF2 (3%). In the 38 quickest of 64 cases that were repeated whole, r²SCAN+rVV10's values differed by a median 0.013 eV (1%). But three of those searches ended with another path or site, and had values up to fourfold, or 1.5 eV, apart. RPBE has no dispersion term, so can put a state that dispersion binds, as it does a large adsorbed molecule, far too high. The methods' agreement is therefore also counted without it."], "members": [{"member": "bare Cu₂O(111)", "note": "Its own record lists a doubt. In its adsorbed state a bond of the surface's own has already changed. ", "r²SCAN+rVV10": -2.05, "HSE06-D3(BJ)": -2.14, "rev-vdW-DF2": -1.73, "RPBE": -0.49}, {"member": "bare GaN(10-10)", "note": "Its own record lists a doubt. A deeper minimum, in which a bond had already parted, isn't counted.", "r²SCAN+rVV10": -1.84, "HSE06-D3(BJ)": -1.94, "rev-vdW-DF2": -1.5, "RPBE": -0.22}, {"member": "bare anatase TiO₂(101)", "r²SCAN+rVV10": -1.2, "HSE06-D3(BJ)": -1.28, "rev-vdW-DF2": -0.92, "RPBE": 0.26}, {"member": "bare monoclinic HfO₂(-111)", "note": "Its own record lists a doubt.", "r²SCAN+rVV10": -1.59, "HSE06-D3(BJ)": -1.65, "rev-vdW-DF2": -1.23, "RPBE": 0.0}, {"member": "bare monoclinic ZrO₂(-111)", "note": "Its own record lists a doubt.", "r²SCAN+rVV10": -1.49, "HSE06-D3(BJ)": -1.62, "rev-vdW-DF2": -1.18, "RPBE": 0.0}, {"member": "bare α-quartz SiO₂(0001), closed by siloxane bridges", "note": "Its own record lists a doubt.", "r²SCAN+rVV10": -0.55, "HSE06-D3(BJ)": -0.63, "rev-vdW-DF2": -0.48, "RPBE": 0.28}], "agreement": {"margin": 0.03, "all methods but RPBE": {"on_each_member's_sign": {"agree": 6, "disagree": 0}, "on_each_pair's_order": {"agree": 14, "disagree": 0, "too_close_to_tell": 1}}, "all methods": {"on_each_member's_sign": {"agree": 2, "disagree": 2, "too_close_to_tell": 2}, "on_each_pair's_order": {"agree": 13, "disagree": 0, "too_close_to_tell": 2}}, "HSE06-D3(BJ) against r²SCAN+rVV10": {"on_each_member's_sign": {"agree": 6, "disagree": 0}, "on_each_pair's_order": {"agree": 14, "disagree": 0, "too_close_to_tell": 1}, "mean_difference": -0.09, "mean_absolute_difference_as_percent_of_the_mean_size": 6.2, "mean_absolute_difference_in_changes_between_members_as_percent_of_their_mean_size": 4.4}, "rev-vdW-DF2 against r²SCAN+rVV10": {"on_each_member's_sign": {"agree": 6, "disagree": 0}, "on_each_pair's_order": {"agree": 15, "disagree": 0}, "mean_difference": 0.28, "mean_absolute_difference_as_percent_of_the_mean_size": 19.3, "mean_absolute_difference_in_changes_between_members_as_percent_of_their_mean_size": 17.2}, "RPBE against r²SCAN+rVV10": {"on_each_member's_sign": {"agree": 2, "disagree": 2, "too_close_to_tell": 2}, "on_each_pair's_order": {"agree": 13, "disagree": 0, "too_close_to_tell": 2}, "mean_difference": 1.43, "mean_absolute_difference_as_percent_of_the_mean_size": 98.1, "mean_absolute_difference_in_changes_between_members_as_percent_of_their_mean_size": 46.3}}}, {"quantity": "the reaction energy, in eV", "methods_and_checks": ["Plane-wave PAW DFT on slabs in VASP 6.6.1, with no zero-point terms. A learned potential proposed the structures, r²SCAN+rVV10 converged them, and any other method is a single point on those. This sort of step missed our check against measurements. Against 2 measured activation energies of water's and methanol's sticking on Si(001), with zero-point terms added, r²SCAN+rVV10 was off by 0.45 eV on average (123% of their mean size), and too low in each. On the same structures the error was 0.27 eV (74%) in HSE06-D3(BJ), 0.33 eV (92%) in rev-vdW-DF2, 0.15 eV (40%) in RPBE. An apparent activation energy of sticking is only a rough measure of the saddle's energy from the gas. No precursor was checked. These checks, and any counts of repeated searches, are from calculations in our DFT code, another code. On our DFT code's structures for 81 cases, VASP's barriers and energies differed from that code's by a mean 0.016 eV in r²SCAN+rVV10 (1.4% of their mean size), by 0.009 eV or less in HSE06-D3(BJ) and RPBE (under 1%), and by 0.031 eV in rev-vdW-DF2 (3%). In the 38 quickest of 64 cases that were repeated whole, r²SCAN+rVV10's values differed by a median 0.013 eV (1%). But three of those searches ended with another path or site, and had values up to fourfold, or 1.5 eV, apart. RPBE has no dispersion term, so can put a state that dispersion binds, as it does a large adsorbed molecule, far too high. The methods' agreement is therefore also counted without it."], "members": [{"member": "bare Cu₂O(111)", "note": "Its own record lists a doubt. ", "r²SCAN+rVV10": -1.95, "HSE06-D3(BJ)": -2.12, "rev-vdW-DF2": -1.71, "RPBE": -0.62}, {"member": "bare GaN(10-10)", "note": "Its own record lists a doubt. A deeper minimum, in which a bond had already parted, isn't counted.", "r²SCAN+rVV10": -2.81, "HSE06-D3(BJ)": -2.87, "rev-vdW-DF2": -2.45, "RPBE": -1.19}, {"member": "bare Si(100), with buckled dimers (p(2×2))", "r²SCAN+rVV10": -3.35, "HSE06-D3(BJ)": -3.36, "rev-vdW-DF2": -3.08, "RPBE": -2.2}, {"member": "bare anatase TiO₂(101)", "r²SCAN+rVV10": -1.37, "HSE06-D3(BJ)": -1.45, "rev-vdW-DF2": -1.0, "RPBE": 0.36}, {"member": "bare monoclinic HfO₂(-111)", "note": "Its own record lists a doubt.", "r²SCAN+rVV10": -1.4, "HSE06-D3(BJ)": -1.52, "rev-vdW-DF2": -1.1, "RPBE": 0.09}, {"member": "bare monoclinic ZrO₂(-111)", "note": "Its own record lists a doubt. In RPBE another of its products lies lower.", "r²SCAN+rVV10": -1.33, "HSE06-D3(BJ)": -1.43, "rev-vdW-DF2": -1.04, "RPBE": 0.46}, {"member": "bare α-Al₂O₃(0001)", "note": "Other bonds changed too, so its value isn't this step's."}, {"member": "bare α-quartz SiO₂(0001), closed by siloxane bridges", "note": "Its own record says why its value may be off, so it's left out here."}, {"member": "bare β-Si₃N₄(0001)", "note": "Other bonds changed too, so its value isn't this step's."}], "agreement": {"margin": 0.03, "all methods but RPBE": {"on_each_member's_sign": {"agree": 6, "disagree": 0}, "on_each_pair's_order": {"agree": 13, "disagree": 1, "too_close_to_tell": 1}}, "all methods": {"on_each_member's_sign": {"agree": 3, "disagree": 3}, "on_each_pair's_order": {"agree": 13, "disagree": 1, "too_close_to_tell": 1}}, "HSE06-D3(BJ) against r²SCAN+rVV10": {"on_each_member's_sign": {"agree": 6, "disagree": 0}, "on_each_pair's_order": {"agree": 13, "disagree": 0, "too_close_to_tell": 2}, "mean_difference": -0.09, "mean_absolute_difference_as_percent_of_the_mean_size": 4.4, "mean_absolute_difference_in_changes_between_members_as_percent_of_their_mean_size": 6.7}, "rev-vdW-DF2 against r²SCAN+rVV10": {"on_each_member's_sign": {"agree": 6, "disagree": 0}, "on_each_pair's_order": {"agree": 13, "disagree": 1, "too_close_to_tell": 1}, "mean_difference": 0.305, "mean_absolute_difference_as_percent_of_the_mean_size": 15.0, "mean_absolute_difference_in_changes_between_members_as_percent_of_their_mean_size": 6.2}, "RPBE against r²SCAN+rVV10": {"on_each_member's_sign": {"agree": 3, "disagree": 3}, "on_each_pair's_order": {"agree": 14, "disagree": 0, "too_close_to_tell": 1}, "mean_difference": 1.52, "mean_absolute_difference_as_percent_of_the_mean_size": 74.6, "mean_absolute_difference_in_changes_between_members_as_percent_of_their_mean_size": 30.3}}}]}